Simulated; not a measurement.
{"formula": "CaHfSi2O7", "space_group": "C2", "property": "relaxed structure and formation energy", "method": {"name": "r²SCAN", "program": "dft", "known_error": "On oxides and halides in our tests, it missed measured formation enthalpies by 0.07 eV per atom and volumes by 1% on average. Its competing phases and elements may have used one too. Put on one zero, their energies agreed within 0.13 meV per atom in nine of ten, but about one magnetic run in fifty ended in another state."}, "notes": ["A learned potential took the relaxation's first steps, and DFT finished it. No distortion of lower symmetry was looked for, except any that an order of spins or orbitals brings, so the crystal may be unstable against one.", "The values with spin–orbit coupling rest on a further run, with no atom moved. All the others leave it out.", "The hull is built from a list of measured and predicted phases of these elements, in the same method. Most of those were relaxed by a learned potential and then loosely by DFT, which in a few left the potential's cell as it was.", "In our tests the cohesive energies of 22 transition metals missed by 0.4 eV per atom on average, and a compound carries its elements' errors in proportion.", "A label such as O1 counts that element's sites, in the structure's order.", "The formation energy is relative to fcc Ca, hcp Hf, diamond Si and O₂ molecules.", "Our list of phases has no other structure of this formula, so none was compared.", "The gap in r²SCAN is typically 20 to 30% too narrow, by our tests."], "structure": {"cell": {"a": 6.847, "b": 8.626, "c": 4.679, "beta": 101.55}, "sites": [["Ca", "2a", 0, 0, 0], ["Hf", "2a", 0, 0.6081, 0], ["Si", "4c", 0.2127, 0.2841, 0.4188], ["O", "2b", 0, 0.2288, 0.5], ["O", "4c", 0.1249, 0.7915, 0.2793], ["O", "4c", 0.1874, 0.4464, 0.2377], ["O", "4c", 0.2336, 0.6452, 0.7883]], "relaxed_in": "r²SCAN", "before_relaxation": {"source": "a calculated one from the Open Quantum Materials Database", "space_group": "C2", "cell": {"a": 6.838, "b": 8.627, "c": 4.672, "beta": 101.55}, "sites": [["Ca", "2a", 0, 0, 0], ["Hf", "2a", 0, 0.6082, 0], ["Si", "4c", 0.2127, 0.284, 0.4184], ["O", "2b", 0, 0.2257, 0.5], ["O", "4c", 0.1229, 0.7923, 0.279], ["O", "4c", 0.187, 0.4476, 0.2382], ["O", "4c", 0.2346, 0.6445, 0.7917]]}}, "values": {"formation_energy_eV_per_atom": -3.371, "energy_above_hull_meV_per_atom": 1, "cohesive_energy_eV_per_atom": 6.8, "band_gap_eV": 5.8, "gap_is_direct": true, "least_direct_gap_eV": 5.8, "density_g_per_cm3": 4.74, "volume_Å3_per_atom": 12.31, "magnetic_order": "none", "formation_energy_with_spin_orbit_eV_per_atom": -3.37, "band_gap_with_spin_orbit_eV": 5.8, "least_direct_gap_with_spin_orbit_eV": 5.8, "dimensions_of_bonding": 3, "is_polar": true, "nearest_neighbours_Å": {"Si–O": 1.61, "Hf–O": 2.06, "Ca–O": 2.27}, "neighbours": {"Ca": "8 O (4 at 2.27 to 2.29, 2 at 2.64 and 2 at 3.06 Å)", "Hf": "6 O (2 at 2.06, 2 at 2.07 and 2 at 2.12 Å) [HfO₆ octahedron, angles 81 to 108°]", "Si": "4 O (1 at 1.61, 2 at 1.63 and 1 at 1.65 Å) [SiO₄ tetrahedron, angles 104 to 114°]", "O1": "2 Si at 1.65 Å (146° apart) and 2 Ca at 3.06 Å", "O2 and O4": "1 Si at 1.61 to 1.63 Å, 1 Hf at 2.07 to 2.12 Å and 1 Ca at 2.27 to 2.29 Å", "O3": "1 Si at 1.63 Å, 1 Hf at 2.06 Å (Si–O–Hf 148°) and 1 Ca at 2.64 Å"}, "shortest_distances_of_other_pairs_Å": {"Si–Si": 3.15, "Ca–Si": 3.29, "Ca–Hf": 3.38, "Hf–Si": 3.38}, "lowest_mixture_of_other_formulas": [{"formula": "HfSiO4", "space_group": "I4_1/amd", "share_of_atoms": 0.545, "formation_energy_eV_per_atom": -3.451, "structure_is_from": "the Materials Project"}, {"formula": "CaSiO3", "space_group": "P-1", "share_of_atoms": 0.455, "formation_energy_eV_per_atom": -3.277, "structure_is_from": "the Materials Project"}], "energy_above_that_mixture_meV_per_atom": 1}, "notes_on_the_results": {"notes": ["Through its 8 O, Ca shares edges with 3 Hf and 2 Si, and corners with 2 Ca and 6 Si. Through its 6 O, Hf shares edges with 3 Ca, and corners with 6 Si. Through its 4 O, Si shares an edge with 1 Ca, and corners with 3 Ca, 3 Hf and 1 Si (Si–O–Si 146°).", "The relaxed crystal is itself among the listed phases, one from OQMD.", "No moments survive from a start with parallel spins.", "The band gap is direct, at Γ."]}, "run_times": {"relaxation_and_ground_state": ["The learned potential PET-MAD, first guess at the structure, which DFT may not use (11 atoms): 12 s on 4 vCPUs (AMD EPYC).", "r²SCAN single point, 3 runs (11 atoms): from 8 s (48 k-points) to 24 s (288 k-points) on 4 vCPUs (Intel Xeon 6975P-C), summing to 48 s.", "r²SCAN relaxation (11 atoms, 75 k-points, 5 steps): 10 s on 4 vCPUs (Intel Xeon 6975P-C).", "r²SCAN single point with band energies, 2 runs (11 atoms, 75 k-points): 15 s (bands at 5 k-points) and 20 s (bands at 114 k-points) on 4 vCPUs (Intel Xeon).", "r²SCAN+SOC single point with band energies (11 atoms, 48 k-points, bands at 10 k-points): 16 s on 4 vCPUs (AMD EPYC 9R45).", "Together these used 8.1 vCPU-minutes."]}}